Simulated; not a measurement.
{"formula": "Ba2Pd6InB", "space_group": "R-3m", "property": "Bader charges", "method": {"name": "r²SCAN, with Bader's analysis of the density", "program": "our DFT code", "known_error": "In our tests on over 100 crystals, our DFT code's and VASP's mean charges of an element differed by 0.01 e in the median, and by about 0.3 e at most, in perchlorates, where our DFT code's match a calculation with all the electrons."}, "notes": ["A Bader charge is not an oxidation state: in a salt it's usually smaller, and in an alloy it also counts how the atoms share the space.", "Our own script averages the atoms' charges, and gives any maximum of the density on a bond between two like atoms of a non-metal or metalloid to those atoms.", "Electrons between the atoms, as in an electride, count as an atom's unless the density has a maximum there."], "structure": {"cell": {"a": 6.013, "c": 19.713}, "sites": [["Ba", "6c", 0, 0, 0.274], ["Pd", "18h", 0.1577, 0.8423, 0.1116], ["In", "3a", 0, 0, 0], ["B", "3b", 0, 0, 0.5]], "relaxed_in": "r²SCAN", "starting_structure": "a calculated one from the Alexandria database"}, "values": {"mean_charges_e": {"Ba": 1.26, "Pd": -0.48, "In": 0.25, "B": 0.12}, "mean_basin_volumes_Å3": {"Ba": 25.2, "Pd": 21.2, "In": 21.3, "B": 7.1}}, "ground_state": {"method": "r²SCAN", "program": "our DFT code", "energy_above_hull_meV_per_atom": 39, "magnetic_order": "none"}, "run_times": {"this_property": ["Our DFT code, r²SCAN single point with Bader charges (10 atoms, 448 k-points): 43 s on 4 vCPUs (AMD EPYC)."]}}